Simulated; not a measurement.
{"formula": "Na3Tl3CrBr8", "space_group": "C2/m", "property": "Bader charges", "method": {"name": "r²SCAN+U+rVV10 (U = 1 eV on Cr), with Bader's analysis of the density", "program": "our DFT code", "known_error": "In our tests on over 100 crystals, our DFT code's and VASP's mean charges of an element differed by 0.01 e in the median, and by about 0.3 e at most, in perchlorates, where our DFT code's match a calculation with all the electrons."}, "notes": ["Sites are numbered by element in the order of the structure's list, and are given only where an element's atoms differ by 0.05 e or more.", "A Bader charge is not an oxidation state: in a salt it's usually smaller, and in an alloy it also counts how the atoms share the space.", "Our own script averages the atoms' charges, and gives any maximum of the density on a bond between two like atoms of a non-metal or metalloid to those atoms.", "The values leave out spin–orbit coupling.", "The remaining notes are on the crystal's structure and ground state.", "In our tests on five chlorides and bromides, the gap in r²SCAN with a U was up to 1.5 eV too narrow.", "r²SCAN+U+rVV10 can choose the wrong magnetic order, or give one to a crystal that really has none.", "With a U, an order of the d orbitals can distort a crystal far more than it really does."], "caution": "The crystal's structure or ground state is in some doubt; see the notes after the results.", "structure": {"cell": {"a": 14.684, "b": 8.366, "c": 9.099, "beta": 122.65}, "sites": [["Na", "2a", 0, 0, 0], ["Na", "4e", 0.25, 0.25, 0], ["Tl", "2d", 0, 0.5, 0.5], ["Tl", "4f", 0.25, 0.25, 0.5], ["Cr", "2b", 0, 0.5, 0], ["Br", "4i", 0.2375, 0, 0.2132], ["Br", "4i", 0.2559, 0, 0.7799], ["Br", "8j", 0.0101, 0.2789, 0.8092]], "relaxed_in": "r²SCAN+U+rVV10 (U = 1 eV on Cr)", "starting_structure": "a calculated one from the Alexandria database"}, "values": {"mean_charges_e": {"Na": 0.87, "Tl": 0.68, "Cr": 1.29, "Br": -0.74}, "charges_of_unlike_sites_e": {"Br1": -0.77, "Br2": -0.77, "Br3": -0.72}, "mean_basin_volumes_Å3": {"Na": 9.6, "Tl": 32.4, "Cr": 13.1, "Br": 39.0}}, "ground_state": {"method": "r²SCAN+U+rVV10", "program": "our DFT code", "energy_above_hull_meV_per_atom": 45, "magnetic_order": "ferromagnetic", "kind_of_order_is_decided_in_this_method": false}, "notes_on_the_results": {"notes": ["The basins leave out 4% of the cell, where the density is under 0.001 electrons per bohr³.", "The remaining notes are on the crystal's structure and ground state.", "The crystal's relaxation began in space group R-3m with 15 atoms in the primitive cell, and didn't keep that symmetry.", "The magnetic order is undecided, since the lowest states are too close to rank with confidence. The spins lie 8.4 Å or more apart and hardly couple, so they would be paramagnetic at all but the lowest temperatures.", "The gap depends on the order: in r²SCAN+U+rVV10 and on the same k-points, another state, with opposed spins and no net moment, has a gap that is 0.09 eV wider."]}, "run_times": {"this_property": ["Our DFT code, r²SCAN+U+rVV10 single point with Bader charges (15 atoms, 100 k-points, spin-polarised): 56 s on 16 vCPUs (Intel Xeon)."]}}